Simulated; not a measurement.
{"formula": "In2Ta3Cl9", "space_group": "C2/m", "property": "spin–orbit splittings at the band edges", "method": {"name": "r²SCAN with spin–orbit coupling", "program": "dft", "known_error": "In our tests on 11 semiconductors with no atom heavier than tellurium, r²SCAN's split-off energies were typically 5% under the measured ones (in Carrier and Wei, arXiv:cond-mat/0403409), while its gaps are usually too narrow, and its spin splittings have had only one test against measurement (Sakano et al., arXiv:1205.3005)."}, "notes": ["The bands, and so the gap, were made self-consistent with spin–orbit coupling, with no atom moved.", "The crystal has an inversion, which with time reversal keeps every level twofold, so no band's spins are split.", "Coordinates of k are in the reciprocal axes of the conventional cell.", "The remaining notes are on the crystal's structure and ground state.", "The gap of a halide in r²SCAN+rVV10 is typically 25 to 35% too narrow, by our tests.", "With spin–orbit coupling a gap in r²SCAN+rVV10 is usually too narrow, so it needn't be nearer the real one than the gap without."], "values": {"r²SCAN_gap_without_the_coupling_eV": 1.28, "r²SCAN_gap_with_the_coupling_eV": 1.16, "valence_top_at": "Γ", "conduction_bottom_at": "near k = (0.5, 0, 0.25)", "valence_spin_splitting_meV": 0, "valence_spin_splitting_coefficient_α_eV_Å": 0, "conduction_spin_splitting_meV": 0, "conduction_spin_splitting_coefficient_α_eV_Å": 0}, "structure": {"cell": {"a": 11.067, "b": 14.834, "c": 9.483, "beta": 117.2}, "sites": [["In", "8j", 0.1007, 0.1477, 0.34], ["Ta", "4i", 0.3992, 0, 0.1345], ["Ta", "8j", 0.1274, 0.4035, 0.1417], ["Cl", "4g", 0, 0.2686, 0], ["Cl", "4i", 0.1908, 0, 0.6609], ["Cl", "4i", 0.2698, 0, 0.3022], ["Cl", "8j", 0.033, 0.3838, 0.3294], ["Cl", "8j", 0.2096, 0.2218, 0.6745], ["Cl", "8j", 0.2288, 0.1163, 0.9908]], "relaxed_in": "r²SCAN+rVV10", "starting_structure": "a calculated one from the Materials Project"}, "ground_state": {"method": "r²SCAN+rVV10", "program": "dft", "energy_above_hull_meV_per_atom": 0, "magnetic_order": "none"}, "notes_on_the_results": {"notes": ["Without the coupling, neither edge is a threefold level that lies clear of the other bands, so no split-off energy is given."]}, "run_times": {"this_property": ["r²SCAN single point (28 atoms, 16 k-points): 22 s on 4 vCPUs (AMD EPYC).", "r²SCAN single point (28 atoms, 60 k-points): 17 s on 16 vCPUs (AMD EPYC).", "r²SCAN single point with band energies, 2 runs (28 atoms, 16 k-points): 15 s (bands at 15 k-points) and 21 s (bands at 45 k-points) on 16 vCPUs (AMD EPYC).", "r²SCAN+SOC single point with band energies (28 atoms, 16 k-points, with a search for the band edges over many further k-points): 66 s on 16 vCPUs (AMD EPYC).", "Together these used 33 vCPU-minutes."]}}